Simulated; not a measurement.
{"formula": "Mn(N2H4)(SO4)", "space_group": "Pccn", "property": "lattice thermal conductivity", "of": {"temperature_K": 300}, "method": {"name": "the phonons' Boltzmann equation with three-phonon, four-phonon and isotope scattering but none by spins, and wave-like tunnelling between branches, on forces from r²SCAN", "program": "The DFT code, phono3py 4.13 and FourPhonon 1.3, with our own scripts for the force constants", "known_error": "In our tests near 300 K, some in PBEsol, crystals that were too anharmonic for this method or had imaginary modes came out at 0.3 to 4 times the measured value."}, "notes": ["The forces are those of the antiferromagnetic state that was calculated, at 0 K. Heat that the spins carry is left out, and so is their scattering of phonons. That scattering would lower the lattice's part, above all where the spins are disordered. In our test at 300 K, MnF₂, MnO and MnTe, and NiO and Fe₂O₃ with a U, came out at 0.7 to 1.4 times their measured conductivities, but Cr₂O₃ at 3.4 times.", "An element's sites are numbered in the order in which the structure lists them.", "Wavevectors q are in the reciprocal axes of the conventional cell.", "The remaining notes are on the crystal's structure and ground state.", "r²SCAN can choose the wrong magnetic order, or give one to a crystal that really has none."], "caution": "Some of these results are doubtful; see the notes after them.", "structure": {"cell": {"a": 6.387, "b": 7.873, "c": 9.046}, "sites": [["Mn", "4a", 0, 0, 0], ["N", "8e", 0.2328, 0.6582, 0.0784], ["H", "8e", 0.1062, 0.6394, 0.0118], ["H", "8e", 0.1865, 0.6254, 0.1823], ["S", "4c", 0.25, 0.25, 0.2405], ["O", "8e", 0.0636, 0.2183, 0.1462], ["O", "8e", 0.2127, 0.0984, 0.8334]], "relaxed_in": "r²SCAN", "starting_structure": "a measured one from the Crystallography Open Database"}, "values": {"conductivity_W_per_m_K": null}, "ground_state": {"method": "r²SCAN", "program": "dft", "energy_above_hull_meV_per_atom": 117, "magnetic_order": "antiferromagnetic"}, "notes_on_the_results": {"notes": ["The conductivity isn't settled, since the calculation gives its phonons a mean width of 48.8% of their frequencies, counting none as over 100%, which is too wide for the method, whose limit is 8%. That width may be the method's error, since the crystal has stiff bonds, with phonons up to 3501 cm⁻¹, and where such bonds swing, as in a molecular ion, this method can overstate four-phonon scattering. Without four-phonon scattering, whose calculated rates are unsure once they are so high, the mean width would be 3.9%. The fitted force constants give no imaginary phonon.", "The solution itself came to 1.48 W/(m K), as a mean over directions. That and the figures below may be far off, and count as no values. In our tests, crystals that were too anharmonic mostly came out at 0.4 to 0.9 times their measured conductivities, but CuI at 4 times. The force constants were fitted to the forces in 36 randomly displaced supercells, with Born charges found by perturbation theory with PBEsol+U, on the crystal as relaxed in that, with a U of 3.9 eV on Mn.", "By direction, the solution came to 1.36 W/(m K) along a, 1.14 along b and 1.95 along c.", "The heat capacity is 2.23 MJ/(m³ K). In displacements as large as classical thermal motion's, the cubic forces are 15% of the harmonic ones. The strongest bonds set that figure, which says little of a loosely held atom. Over all the modes, most of which carry little heat, the phonons' widths are on average 48.8% of their frequencies, and would be 3.9% without four-phonon scattering. Four-phonon collisions make 61% of the scattering of those that carry the heat.", "Half of the heat is carried by phonons below 43 cm⁻¹, and nine tenths below 203, in a spectrum that reaches 3501 and whose widest gap runs from 1680 to 3413. Half is carried by free paths of over 3.1 nm, in modes that hold 0.47% of the heat capacity. Half is carried by phonons that are faster than 2.4 km/s, and half by those that live longer than 1.3 ps. These medians follow whichever modes still carry the heat, so more scattering can raise them.", "By frequency, in steps of 50 cm⁻¹ from zero, the shares of the heat are 68, 18, 3, 2, 1, 0 and 4%, with 5% above 350. By branch, counted from the lowest at each wavevector, the first 6 carry 24, 39, 15, 2, 2 and 1%, and the other 138 together 17%.", "These are the 8 modes with the largest shares of the heat on this mesh of 75 wavevectors, each with its number of equivalent wavevectors, its frequency, speed and lifetime, and their joint share: branch 2 at q = (0, 1/5, 0), ×2, 26 cm⁻¹, 3.0 km/s, 11 ps, 15.3%; branch 3 at q = (0, 1/5, 0), ×2, 43 cm⁻¹, 4.7 km/s, 2.7 ps, 9.4%; branch 2 at q = (1/5, 0, 0), ×2, 34 cm⁻¹, 3.1 km/s, 2.6 ps, 5.4%; branch 1 at q = (1/5, 1/5, 0), ×4, 36 cm⁻¹, 2.2 km/s, 2.2 ps, 3.6%; branch 1 at q = (0, 1/5, 0), ×2, 24 cm⁻¹, 2.8 km/s, 2.7 ps, 3.5%; branch 1 at q = (1/5, 0, 0), ×2, 32 cm⁻¹, 2.9 km/s, 1.8 ps, 3.3%; branch 3 at q = (1/5, 0, 0), ×2, 43 cm⁻¹, 3.9 km/s, 1.0 ps, 3.2%; branch 1 at q = (1/5, 1/5, 1/3), ×8, 44 cm⁻¹, 1.9 km/s, 1.2 ps, 3.2%. The modes nearest Γ also stand for the longer waves that the mesh misses, so their shares, and those of the lowest frequencies, depend on the mesh. The four-phonon rates are sampled at random, so the lifetime and share of a mode that is scattered mostly that way can be far off.", "It would be 47% higher without four-phonon scattering, the same with one isotope of each element, and the same by relaxation times. Tunnelling between modes gives 86% of it, or 1.3 W/(m K), which is left out of the shares of the heat above. Our own correction for the longest sound waves, which phono3py's mesh samples poorly, gives 3% of the conductivity. In grains of 100 nm, whose walls scatter every phonon, it is 1.47 W/(m K), or 99% as much. That includes 1.3 W/(m K) of tunnelling, which was calculated again with the walls' scattering added to the modes' widths. Of the heat in those grains, tunnelling aside, half is carried below 43 cm⁻¹ and nine tenths below 240, and the lowest three branches carry 77%. With tunnelling, the conductivity within such a grain is 1.36 W/(m K) along a, 1.10 along b and 1.94 along c. Tunnelling isn't calculated again for the mean values without four-phonon scattering and with one isotope of each element, but is held at 1.3 W/(m K).", "By the fitted force constants, the lowest optical mode at Γ is 73 cm⁻¹, with 41% of its kinetic energy on O (22% on O1 and 20% on O2), 34% on Mn and 16% on N; and the lowest mode of the waves that double the cell, at q = (0, 0, 1/2), is 44 cm⁻¹, with 40% of its kinetic energy on O (25% on O2 and 15% on O1), 26% on Mn, 15% on N and 15% on S. A mode can be low because its atoms are heavy, so these shares needn't show which atom is held most loosely.", "At 300 K its phonons are strongly damped. Heat then also shifts their frequencies, which is left out, and can change the value by a third or more. The widths and the four-phonon share may be too high, and the conductivity too low, since the crystal has stiff bonds, with phonons up to 3501 cm⁻¹, and where such bonds swing, as in a molecular ion, this method can overstate four-phonon scattering. Hydrogen's zero-point motion is large, and its effect on the force constants is left out. In our test, r²SCAN gave LiH 1.5 times its measured conductivity, and NaH 3 times a pressed pellet's.", "A separate calculation of its harmonic spectrum, by frozen waves, found no imaginary mode at its own wavevectors.", "The remaining notes are on the crystal's structure and ground state.", "Without a U, the gap in r²SCAN of a compound with moments on an open d shell can be several times too narrow."]}, "run_times": {"this_property": ["Drawing of randomly displaced supercells: 7 s on 4 vCPUs (AMD EPYC).", "r²SCAN single point, 40 runs (spin-polarised): from 14 s (144 atoms, 2 k-points) to 82 s (240 atoms, 6 k-points) on 16 vCPUs, summing to 24 min.", "PBEsol+U single point, 2 runs (48 atoms, spin-polarised): 10 s (24 k-points) and 23 s (80 k-points) on 16 vCPUs (AMD EPYC).", "PBEsol+U relaxation (48 atoms, 24 k-points, spin-polarised, 6 steps): 20 s on 16 vCPUs (AMD EPYC).", "PBEsol+U single point with band energies, 2 runs (48 atoms, 80 k-points, spin-polarised): 28 s (bands at 20 k-points) and 46 s (bands at 72 k-points) on 16 vCPUs (AMD EPYC).", "PBEsol+U DFPT permittivity and Born charges with their ground state (48 atoms, 24 k-points, further k-points of its own for the field's response, spin-polarised): 87 s on 16 vCPUs (AMD EPYC).", "phono3py and FourPhonon, phonon Boltzmann transport with three-phonon scattering and randomly sampled four-phonon processes, after a fit of force constants to given forces (48 atoms, 75 three-phonon q-points): 7.6 min on 16 vCPUs (AMD EPYC).", "Together these used 9.3 vCPU-hours."]}}